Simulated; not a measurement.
{"property": "formation energy and charge levels of a defect in a 2D semiconductor or insulator", "host": "monolayer WSe₂ (2H)", "formula": "WSe2", "defect": "Pt on a site of W beside O on a site of Se", "symbol": "Pt_W–O_Se", "series": ["Atoms on a site of W, beside O on a site of Se, in monolayer WSe₂, with what is put in changing", "Monolayers with Pt on the site of a cation beside O on the site of an anion, with the host changing"], "method": "Plane-wave PAW DFT in our DFT code, on a free-standing monolayer that repeats only in its plane, with no symmetry and no vibrations. r²SCAN+rVV10 made 86 rough relaxations in a cell of 48 sites at one k-point, from different sites, remade bonds, random moves and net spins, and from the lowest neutral shapes among 120 relaxations in a learned potential. The search had no starts from the learned potential PET-MAD. In 3,051 other cases its starts gave a neutral form over 0.1 eV (4% of a typical gap) below the other first starts' in 1.0%, and such a form of another defect in 2.4%. That test covered only neutral states. r²SCAN+rVV10 relaxed the lowest few at each charge in the main cell of 108 sites at Γ, and HSE06, which has no dispersion here, relaxed the lowest few of those, and each charge's shape at the next. r²SCAN+rVV10 also tried HSE06's lowest. rev-vdW-DF2 relaxed only r²SCAN+rVV10's lowest, or failing that HSE06's. Each of these three functionals has its own lattice, which is held. Forces were brought under 0.025 eV/Å. The charges from −2 to +2 were tried. The screened hybrid is a single point on HSE06's structure. It is r²SCAN with a share of exact exchange that follows the sheet's calculated screening, from 6% at short range to 100% at long range. Spin–orbit coupling is only in the values that name it, which are single points with any moment along the normal. Each listed charge's lowest state in the main cell was tested by our DFT code's search for lower electronic states. A charged cell is corrected to a lone defect by our own form of the dielectric-slab correction (after Komsa and others, Phys. Rev. X 4, 031044), with r²SCAN+rVV10's static polarisabilities and the far atoms' potentials.", "lab_check_and_known_error": "This kind missed its lab check for levels, sites and ionisation energies, and passed it for the type of doping. The levels were measured by tunnelling in Mo and W dichalcogenides on substrates, while these sheets are free, and are themselves uncertain by 0.1 to 0.35 eV. With spin–orbit shifts added, HSE06's one-electron levels missed 21 measured depths by 0.30 eV on average (14% of the gap, against a mark of 10%), mostly by being shallower, and ordered 87% of clearly different pairs rightly. Its charge transition levels missed 12 by 0.29 eV (15%), the screened hybrid's by 0.27 (14%), and both ordered only 55% rightly. HSE06 had the measured type of doping in 24 of 26 cases, and the site, shape or spin in 10 of 14, some of them measured on thicker crystals, and two hosts' ionisation energies missed by 3% on average. Before doubtful measurements were set aside those were 25 of 29, 10 of 15 and, for three hosts, 6%. No formation energy was checked against a measurement. In r²SCAN+rVV10, and mostly in Mo and W dichalcogenides, a cell about twice as large moved formation energies and levels by 0.02 eV on average (under 1% of the mean energy or gap), though a shallow carrier's can move by 0.2. In that functional VASP repeated 49 formation energies to 0.02 eV on average (0.7% of their mean size), and 99 levels to under 0.01 eV (0.3% of the gap). In 59 cases from across this kind, a search with three times the starts found an HSE06 state that was over 0.1 eV lower (4% of a typical gap) at 10 of 195 charges, by up to 0.85 eV, though at none in a Mo or W dichalcogenide.", "definitions": "A defect counts as named while its guests stay near their sites and no other atom leaves its own by most of a bond. Other defects of the same atoms, such as swaps, weren't searched in full. Charge transition levels are thermodynamic, between the lowest shapes and spins found at each charge, and include the weakly screened energy of charging a sheet in vacuum. Of the band gaps, only the screened hybrid's and G₀W₀'s have that energy too, so a level just beyond another method's edge (a negative depth) can be inside a free sheet's gap. The screened hybrid's depths can be a few tenths of an eV too large, as its gap is mostly wider than G₀W₀'s and lacks spin–orbit coupling. A substrate or a dielectric would narrow the gap, and make donors and acceptors shallower. A carrier spreads over the cell if its mean weight on the outer half of the atoms is over 60% of that on all. A charge that is only such a carrier isn't counted, and a method that doesn't hold a charge has no value for its levels. A defect that is positive at mid-gap acts as a donor, and one that is negative as an acceptor, while a neutral one may still be a deep trap. There two charges are given where a level lies within 0.1 eV, and a neutral defect's spread carrier counts as given up. The screening length is 2π times the in-plane polarisability. One-electron levels are Kohn–Sham eigenvalues above that method's valence band, aligned by the far atoms with no charge correction. They're among the ten bands on either side of the last filled one, less those that spread over the cell. Without spin or spin–orbit coupling each holds two electrons. HSE06's solid reservoirs have r²SCAN+rVV10's cells, which are scaled to its own minimum unless they hold layers, chains or molecules. In a limit that is rich in one of the host's elements, the monolayer sets the other's, and no further compound is considered. A method in which the monolayer is unstable against its elements has no such limits. Heights count from the bent sheet, and nearest atoms are in Å from the defect's middle, with z along the normal. Moments are Hirshfeld's. A small v is a vacancy.", "notes": ["HSE06 suits metals poorly, so its formation energies that rest on metallic Pt are less sure, though the levels don't rest on that. In HSE06, r²SCAN+rVV10 and rev-vdW-DF2 that metal has a cohesion of about 4.9, 6.1 and 5.9 eV an atom.", "Pt_W–O_Se(0) has another spin within 0.05 eV in HSE06, so its spin is undecided.", "Pt_W–O_Se(0) has opposed moments in HSE06, which favours them, so it may be a broken-symmetry stand-in for the true spin state. Its largest moment is 0.4 μB there, and 0.3 in r²SCAN+rVV10.", "Pt_W–O_Se(-2) has opposed moments in HSE06, which favours them, so it may be a broken-symmetry stand-in for the true spin state. Its largest moment is 0.3 μB there, and 0.0 in r²SCAN+rVV10.", "In HSE06 the level to the charge +2 lies well inside the valence band, and isn't listed."], "host_values": {"lattice_constants_Å": {"HSE06": [3.287], "r²SCAN+rVV10": [3.299], "rev-vdW-DF2": [3.304]}, "bonds_in_HSE06_Å": {"W–Se": [2.52]}, "band_gap_eV": {"HSE06": 2.08, "screened hybrid": 2.58, "r²SCAN+rVV10": 1.7, "rev-vdW-DF2": 1.6, "r²SCAN+rVV10 with spin–orbit coupling": 1.41, "G₀W₀ from r²SCAN, on HSE06's structure": 2.35}, "valence_band_from_the_vacuum_eV": {"HSE06": -5.47, "screened hybrid": -5.77, "r²SCAN+rVV10": -5.34, "rev-vdW-DF2": -5.31, "r²SCAN+rVV10 with spin–orbit coupling": -5.09}, "static_screening_length_in_r²SCAN+rVV10_Å": 44.1, "formation_energy_eV_per_formula_unit": {"HSE06": -1.94, "r²SCAN+rVV10": -1.62, "rev-vdW-DF2": -1.48}}, "formation_energy_when_neutral_eV": {"from fcc Pt, O₂ gas, bcc W and solid Se (P3_121)": {"HSE06": 1.91, "r²SCAN+rVV10": 1.5, "rev-vdW-DF2": 1.33}, "on the two limits": "They are lower bounds, since a guest's own compounds with the host's elements may form first, which can raise them by several eV.", "W-rich, with Pt from fcc Pt and O from O₂ gas": {"HSE06": 0.94, "r²SCAN+rVV10": 0.69, "rev-vdW-DF2": 0.59}, "Se-rich, with Pt from fcc Pt and O from O₂ gas": {"HSE06": -0.03, "r²SCAN+rVV10": -0.12, "rev-vdW-DF2": -0.15}}, "energy_to_part_it_into_its_two_neutral_defects_eV": {"HSE06": 0.31, "r²SCAN+rVV10": 0.27, "rev-vdW-DF2": 0.29}, "charge_with_the_Fermi_level_at_mid_gap": {"HSE06": "0", "screened hybrid": "0", "r²SCAN+rVV10": "0", "rev-vdW-DF2": "0"}, "charges_stable_within_the_gap": {"HSE06": [1, 0, -1], "screened hybrid": [1, 0, -1]}, "charge_transition_levels": [{"transition": "(+1/0)", "from_the_vacuum_eV": {"HSE06": -5.03, "screened hybrid": -5.06, "r²SCAN+rVV10": -5.08, "rev-vdW-DF2": -5.15, "r²SCAN+rVV10 with spin–orbit coupling": -5.08}, "above_the_valence_band_eV": {"HSE06": 0.44, "screened hybrid": 0.7, "r²SCAN+rVV10": 0.26, "rev-vdW-DF2": 0.17, "r²SCAN+rVV10 with spin–orbit coupling": 0.01}, "below_the_conduction_band_eV": {"HSE06": 1.63, "screened hybrid": 1.87, "r²SCAN+rVV10": 1.44, "rev-vdW-DF2": 1.43, "r²SCAN+rVV10 with spin–orbit coupling": 1.4}}, {"transition": "(0/-1)", "from_the_vacuum_eV": {"HSE06": -4.08, "screened hybrid": -4.09, "r²SCAN+rVV10": -4.12, "rev-vdW-DF2": -4.13, "r²SCAN+rVV10 with spin–orbit coupling": -4.09}, "above_the_valence_band_eV": {"HSE06": 1.4, "screened hybrid": 1.67, "r²SCAN+rVV10": 1.23, "rev-vdW-DF2": 1.19, "r²SCAN+rVV10 with spin–orbit coupling": 1.0}, "below_the_conduction_band_eV": {"HSE06": 0.68, "screened hybrid": 0.9, "r²SCAN+rVV10": 0.47, "rev-vdW-DF2": 0.41, "r²SCAN+rVV10 with spin–orbit coupling": 0.41}}, {"transition": "(-1/-2)", "from_the_vacuum_eV": {"HSE06": -3.07, "screened hybrid": -3.11, "r²SCAN+rVV10": -3.17, "rev-vdW-DF2": -3.24, "r²SCAN+rVV10 with spin–orbit coupling": -3.14}, "above_the_valence_band_eV": {"HSE06": 2.41, "screened hybrid": 2.66, "r²SCAN+rVV10": 2.17, "rev-vdW-DF2": 2.07, "r²SCAN+rVV10 with spin–orbit coupling": 1.95}, "below_the_conduction_band_eV": {"HSE06": -0.33, "screened hybrid": -0.08, "r²SCAN+rVV10": -0.47, "rev-vdW-DF2": -0.47, "r²SCAN+rVV10 with spin–orbit coupling": -0.53}}], "agreement_of_the_methods": "HSE06, r²SCAN+rVV10 and rev-vdW-DF2 agree on the sign of the formation energy from the elements, and span 0.58 eV, or 30% of the largest. HSE06, screened hybrid, r²SCAN+rVV10 and rev-vdW-DF2 agree on its charge at mid-gap. From the vacuum, the 4 functionals' (+1/0) levels span 0.12 eV, or 6% of HSE06's gap. From the vacuum, the 4 functionals' (0/-1) levels span 0.05 eV, or 2% of HSE06's gap. From the vacuum, the 4 functionals' (-1/-2) levels span 0.17 eV, or 8% of HSE06's gap.", "states": [{"charge": 1, "method": "HSE06", "net_spin_μB": 1, "structure": "One Pt lies 0.26 Å along the normal and 0.50 Å sideways from a site of W, with 5 Se at 2.42, 2.44, 2.46, 2.49 and 2.65 Å and 4 W at 2.91, 2.99, 3.25 and 3.54 Å. One O lies 0.55 Å inwards and 0.39 Å sideways from a site of Se, with 2 W at 1.93 and 1.98 Å. The two sites are 2.52 Å apart. The Pt and the O are 3.13 Å apart.", "largest_moments_μB": ["W 0.37", "W 0.35", "W 0.08"], "Bader_charges_e": ["Pt -0.11", "O -1.10"], "one_electron_levels_in_the_gap_eV": {"HSE06": ["0.17: up, filled, 64% on W, 31% on Se", "1.16: up, empty, 57% on W, 33% on Se, 7% on Pt", "1.42: up, empty, 48% on W, 37% on Se, 13% on Pt", "1.88: up, empty, 58% on W, 33% on Se, 8% on Pt", "1.98: up, empty, 52% on Se, 28% on W, 19% on Pt", "1.07: down, empty, 60% on W, 32% on Se, 5% on Pt", "1.32: down, empty, 54% on W, 36% on Se, 9% on Pt", "1.52: down, empty, 52% on W, 34% on Se, 12% on Pt", "1.98: down, empty, 54% on Se, 24% on W, 22% on Pt"], "r²SCAN+rVV10 with spin–orbit coupling": ["0.02: filled", "0.43: empty", "0.55: empty", "0.71: empty", "0.82: empty", "0.89: empty", "1.24: empty", "1.31 (×2): empty"]}, "charge_correction_eV": 0.72, "nearest_atoms": ["Pt 0.08 -1.39 -0.34", "O -0.08 1.39 1.08", "W 1.40 2.02 0.02", "W -1.62 2.02 0.01", "Se -1.62 -1.74 1.45", "Se 1.84 -1.99 -1.88", "Se -1.81 -1.89 -1.80", "Se -0.08 0.89 -1.67", "Se 1.63 -1.88 1.51", "W 1.69 -3.80 -0.12", "W -1.73 -3.76 -0.10", "Se -1.68 3.89 1.69", "Se 1.57 3.88 1.69", "Se 3.10 0.97 1.62", "Se -3.27 1.01 1.64", "W 3.29 -0.96 -0.07", "W -3.41 -0.86 -0.06", "W -0.05 4.82 0.00", "Se -0.04 -4.74 -1.74", "Se -0.03 -4.67 1.55"]}, {"charge": 0, "method": "HSE06", "net_spin_μB": 0, "structure": "One Pt lies 0.25 Å along the normal and 0.59 Å sideways from a site of W, with 5 Se at 2.43 (×2), 2.46 (×2) and 2.68 Å and 4 W at 2.87 (×2) and 3.46 (×2) Å. One O lies 0.56 Å inwards and 0.34 Å sideways from a site of Se, with 2 W at 1.96 Å. The two sites are 2.52 Å apart. The Pt and the O are 3.17 Å apart.", "largest_moments_μB": ["W 0.37", "W -0.37", "W -0.26", "W 0.26"], "Bader_charges_e": ["Pt -0.08", "O -1.11"], "one_electron_levels_in_the_gap_eV": {"HSE06": ["0.43: up, filled, 60% on W, 33% on Se, 5% on Pt", "1.39: up, empty, 60% on W, 32% on Se, 5% on Pt", "1.66: up, empty, 50% on W, 36% on Se, 13% on Pt", "0.43: down, filled, 60% on W, 33% on Se, 5% on Pt", "1.39: down, empty, 60% on W, 32% on Se, 5% on Pt", "1.66: down, empty, 50% on W, 36% on Se, 13% on Pt"], "r²SCAN+rVV10 with spin–orbit coupling": ["0.24 (×2): filled", "0.77 (×2): empty", "1.03 (×2): empty"]}, "nearest_atoms": ["Pt 0.00 -1.42 -0.33", "O 0.00 1.42 1.07", "W 1.52 2.07 0.02", "W -1.52 2.07 0.02", "Se 1.65 -1.72 1.47", "Se -1.65 -1.72 1.47", "Se 0.00 0.92 -1.65", "Se 1.85 -1.85 -1.84", "Se -1.85 -1.85 -1.84", "W -1.73 -3.70 -0.12", "W 1.73 -3.70 -0.12", "Se -1.62 3.94 1.69", "Se 1.62 3.94 1.69", "Se -3.20 1.08 1.63", "Se 3.21 1.08 1.63", "W -3.40 -0.81 -0.07", "W 3.40 -0.81 -0.07", "Se 0.00 -4.65 -1.74", "W 0.00 4.89 0.00", "Se 0.00 -4.58 1.54"], "next_states_found": [{"higher_by_eV": {"HSE06": 0.03}, "net_spin_μB": 2, "structure": "One Pt lies 0.24 Å along the normal and 0.57 Å sideways from a site of W, with 5 Se at 2.43 (×2), 2.45 (×2) and 2.72 Å and 4 W at 2.88 (×2) and 3.47 (×2) Å. One O lies 0.56 Å inwards and 0.35 Å sideways from a site of Se, with 2 W at 1.96 Å. The two sites are 2.52 Å apart. The Pt and the O are 3.14 Å apart."}, {"higher_by_eV": {"HSE06": 0.03}, "net_spin_μB": 0, "structure": "One Pt lies 0.26 Å along the normal and 0.56 Å sideways from a site of W, with 5 Se at 2.44 (×2), 2.46 (×2) and 2.65 Å and 3 W at 2.86, 2.97 and 3.21 Å. One O lies 0.57 Å inwards and 0.35 Å sideways from a site of Se, with 2 W at 1.91 and 2.01 Å. The two sites are 2.52 Å apart. The Pt and the O are 3.12 Å apart."}]}, {"charge": -1, "method": "HSE06", "net_spin_μB": 1, "structure": "One Pt lies 0.23 Å along the normal and 0.64 Å sideways from a site of W, with 5 Se at 2.44 (×4) and 2.74 Å and 4 W at 2.83 (×2), 3.48 and 3.53 Å. One O lies 0.58 Å inwards and 0.32 Å sideways from a site of Se, with 2 W at 1.93 and 1.99 Å. The two sites are 2.52 Å apart. The Pt and the O are 3.17 Å apart.", "largest_moments_μB": ["W 0.56", "W 0.21", "W -0.14", "Se 0.08", "Pt 0.06"], "Bader_charges_e": ["Pt -0.07", "O -1.11"], "one_electron_levels_in_the_gap_eV": {"HSE06": ["0.58: up, filled, 59% on W, 35% on Se, 5% on Pt", "0.73: up, filled, 60% on W, 33% on Se, 5% on Pt", "1.75: up, empty, 50% on W, 36% on Se, 13% on Pt", "0.71: down, filled, 64% on W, 31% on Se", "1.68: down, empty, 64% on W, 27% on Se", "1.77: down, empty, 44% on W, 42% on Se, 13% on Pt"], "r²SCAN+rVV10 with spin–orbit coupling": ["0.34: filled", "0.50: filled", "0.58: filled", "1.03: empty", "1.14 (×2): empty"]}, "charge_correction_eV": 0.76, "nearest_atoms": ["Pt 0.03 -1.43 -0.31", "O -0.03 1.43 1.05", "W 1.45 2.12 0.01", "W -1.60 2.06 0.01", "Se -1.64 -1.65 1.45", "Se -0.03 0.95 -1.67", "Se 1.68 -1.70 1.47", "Se -1.85 -1.78 -1.82", "Se 1.88 -1.82 -1.84", "W 1.74 -3.67 -0.12", "W -1.74 -3.64 -0.11", "Se -1.64 3.96 1.67", "Se 1.61 3.98 1.69", "Se 3.16 1.11 1.61", "Se -3.26 1.13 1.65", "W -3.42 -0.72 -0.07", "W 3.44 -0.81 -0.07", "Se -0.01 -4.60 -1.73", "Se 0.00 -4.53 1.54", "W 0.00 4.92 0.00"], "next_states_found": [{"higher_by_eV": {"HSE06": 0.32}, "net_spin_μB": 3, "structure": "One Pt lies 0.13 Å along the normal and 0.66 Å sideways from a site of W, with 5 Se at 2.42 (×4) and 3.03 Å and 4 W at 2.85 (×2) and 3.46 (×2) Å. One O lies 0.61 Å inwards and 0.36 Å sideways from a site of Se, with 2 W at 1.96 Å. The two sites are 2.52 Å apart. The Pt and the O are 3.15 Å apart."}]}, {"charge": -2, "method": "HSE06", "net_spin_μB": 0, "structure": "One Pt lies 0.79 Å sideways from a site of W, with 4 Se at 2.42 Å and 4 W at 2.76 (×2), 3.47 and 3.50 Å. From it, that site's other neighbours are 1 Se at 3.47 Å. One O lies 0.74 Å inwards and 0.28 Å sideways from a site of Se, with 2 W at 1.93 and 1.95 Å. The two sites are 2.52 Å apart. The Pt and the O are 3.09 Å apart.", "largest_moments_μB": ["W 0.31", "W 0.24", "W -0.15", "W -0.14", "W -0.12", "Pt -0.09", "W -0.07"], "Bader_charges_e": ["Pt -0.06", "O -1.11"], "one_electron_levels_in_the_gap_eV": {"HSE06": ["0.08: up, filled, 61% on Se, 31% on W, 6% on O", "0.86 (×2): up, filled, 59% on W, 35% on Se", "1.85: up, empty, 55% on W, 29% on Se, 14% on Pt", "0.07: down, filled, 57% on Se, 35% on W, 6% on O", "0.94: down, filled, 63% on W, 31% on Se", "1.07: down, filled, 49% on W, 38% on Se, 11% on Pt", "1.78: down, empty, 64% on W, 26% on Se, 6% on Pt"], "r²SCAN+rVV10 with spin–orbit coupling": ["0.59 (×2): filled", "0.81 (×2): filled", "1.19 (×2): empty"]}, "charge_correction_eV": 3.03, "nearest_atoms": ["Pt 0.01 -1.48 -0.04", "O -0.01 1.48 0.84", "W 1.49 2.22 -0.12", "W -1.53 2.21 -0.13", "Se 1.77 -1.69 -1.68", "Se 1.75 -1.66 1.63", "Se -1.76 -1.67 -1.67", "Se -1.74 -1.64 1.62", "W 1.77 -3.61 -0.01", "W -1.77 -3.60 -0.01", "Se -0.01 1.39 -1.99", "Se -1.62 4.06 1.59", "Se 1.60 4.06 1.60", "Se 3.13 1.24 1.57", "Se -3.16 1.25 1.58", "W -3.40 -0.68 -0.03", "W 3.39 -0.71 -0.03", "Se 0.00 -4.50 -1.63", "Se 0.00 -4.48 1.62", "W 0.00 5.04 -0.08"], "next_states_found": [{"higher_by_eV": {"HSE06": 0.04}, "net_spin_μB": 0, "structure": "One Pt lies 0.24 Å along the normal and 0.67 Å sideways from a site of W, with 5 Se at 2.43 (×4) and 2.72 Å and 4 W at 2.82 (×2) and 3.55 (×2) Å. One O lies 0.59 Å inwards and 0.27 Å sideways from a site of Se, with 2 W at 1.97 Å. The two sites are 2.52 Å apart. The Pt and the O are 3.15 Å apart."}, {"higher_by_eV": {"HSE06": 0.14}, "net_spin_μB": 2, "structure": "One Pt lies 0.05 Å along the normal and 0.75 Å sideways from a site of W, with 4 Se at 2.42 Å and 4 W at 2.79 (×2), 3.49 and 3.52 Å. From it, that site's other neighbours are 1 Se at 3.26 Å. One O lies 0.69 Å inwards and 0.29 Å sideways from a site of Se, with 2 W at 1.92 and 1.99 Å. The two sites are 2.52 Å apart. The Pt and the O are 3.11 Å apart."}]}], "lowest_neutral_shapes_of_the_search": [{"method": "r²SCAN+rVV10, roughly, in the small cell", "above_the_lowest_eV": 0.0, "net_spin_μB": 0, "structure": "One Pt lies 0.25 Å along the normal and 0.62 Å sideways from a site of W, with 5 Se at 2.44 (×2), 2.47 (×2) and 2.68 Å and 4 W at 2.86 (×2) and 3.48 (×2) Å. One O lies 0.56 Å inwards and 0.33 Å sideways from a site of Se, with 2 W at 1.96 Å. The two sites are 2.52 Å apart. The Pt and the O are 3.18 Å apart."}, {"method": "r²SCAN+rVV10, roughly, in the small cell", "above_the_lowest_eV": 0.41, "net_spin_μB": 0, "structure": "One Pt lies 0.36 Å along the normal and 0.68 Å sideways from a site of W, with 1 O at 2.18 Å, 4 Se at 2.38, 2.46 (×2) and 2.64 Å and 3 W at 2.74, 2.89 and 3.22 Å. From it, that site's other neighbours are 1 Se at 3.49 Å. One O lies 0.74 Å inwards and 0.26 Å sideways from a site of Se, with 2 W at 1.98 and 2.04 Å and 1 Pt at 2.18 Å. The two sites are 2.53 Å apart. The Pt and the O are 2.18 Å apart."}, {"method": "r²SCAN+rVV10, roughly, in the small cell", "above_the_lowest_eV": 0.63, "net_spin_μB": 0, "structure": "One Pt lies 0.07 Å along the normal and 0.68 Å sideways from a site of W, with 1 O at 2.17 Å, 4 Se at 2.39, 2.46 (×2) and 2.75 Å and 3 W at 2.73, 2.88 and 3.19 Å. From it, that site's other neighbours are 1 Se at 3.33 Å. One O lies 0.52 Å inwards and 0.41 Å sideways from a site of Se, with 2 W at 2.03 Å and 1 Pt at 2.17 Å. The two sites are 2.53 Å apart. The Pt and the O are 2.18 Å apart."}], "run_times": ["r²SCAN+rVV10 single point in our DFT code (48 atoms): 18 s on 4 vCPUs (AMD EPYC).", "r²SCAN+rVV10 rough relaxations of the search, up to eight in turn, in our DFT code, 18 runs (48 atoms): 49 to 1,925 s each on 4 vCPUs (AMD EPYC 9755).", "relaxations with a learned potential, and not DFT (48 atoms): 8 s on one shared H100.", "r²SCAN+rVV10 single point in our DFT code, 7 runs (108 atoms): 47 to 253 s each on 16 vCPUs (AMD EPYC, AMD EPYC 9755, Intel Xeon 6975P-C).", "r²SCAN+rVV10 relaxation in our DFT code, 10 runs (108 atoms): 144 to 422 s each on 16 vCPUs (AMD EPYC 9755, Intel Xeon 6975P-C).", "HSE06 single point in our DFT code (108 atoms): 17 s on one H200.", "HSE06 relaxation in our DFT code, 15 runs (108 atoms): 21 to 51 s each on one H100.", "HSE06 search for a lower electronic state in our DFT code, 7 runs (108 atoms): 65 to 157 s each on one H100.", "r²SCAN+rVV10 search for a lower electronic state in our DFT code, 6 runs (108 atoms): 635 to 3,571 s each on 16 vCPUs (AMD EPYC 9755, Intel Xeon 6975P-C).", "screened hybrid single point in our DFT code (108 atoms): 36 s on one H200.", "screened hybrid single point with a search for a lower electronic state in our DFT code, 5 runs (108 atoms): 71 to 241 s each on one H100.", "rev-vdW-DF2 single point in our DFT code (108 atoms): 42 s on 16 vCPUs (AMD EPYC).", "rev-vdW-DF2 relaxation with a search for a lower electronic state in our DFT code, 5 runs (108 atoms): 211 to 528 s each on 16 vCPUs (AMD EPYC 9755, Intel Xeon 6975P-C).", "r²SCAN+rVV10 spin–orbit single point in our DFT code (108 atoms): 15 s on one H200.", "r²SCAN+rVV10 spin–orbit single point with a search for a lower electronic state in our DFT code, 5 runs (108 atoms): 29 to 83 s each on one H100."]}